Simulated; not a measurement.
{"formula": "Au2BiSb", "space_group": "R-3m", "property": "Mössbauer parameters", "of": {"nucleus": "197Au"}, "method": {"name": "r²SCAN+rVV10", "program": "dft", "known_error": "Those of linear gold(I) were 11 to 38% too small, and those of square-planar gold(III) up to 1.9 mm/s off, most of all where the measured one is near zero."}, "notes": ["Spin–orbit coupling is left out, which can move the gradients at and beside Au, Bi and Sb. In our tests it moved some heavy elements' by next to nothing, and Bi's in Bi₂Se₃ by over half.", "The line was fitted to shifts from −1.47 to +2.45 mm/s, so one outside that range may be further off."], "values": {"sites": {"Au": {"isomer_shift_mm_per_s": null, "quadrupole_splitting_mm_per_s": 0.1, "Vzz_1e21_V_per_m2": 0.9, "asymmetry": 0, "Vzz_axis": "along c"}}}, "structure": {"cell": {"a": 4.079, "c": 19.885}, "sites": [["Au", "6c", 0, 0, 0.2446], ["Bi", "3a", 0, 0, 0], ["Sb", "3b", 0, 0, 0.5]], "relaxed_in": "r²SCAN+rVV10", "starting_structure": "a calculated one from the Alexandria database"}, "ground_state": {"method": "r²SCAN+rVV10", "program": "dft", "energy_above_hull_meV_per_atom": 31, "magnetic_order": "none"}, "notes_on_the_results": {"notes": ["The parameters are for atoms at rest. Velocities are for the γ ray of 77.3 keV. The splitting has the sign of eQVzz, for the ground level's tabulated quadrupole moment Q of +547 mb (Stone, IAEA, INDC(NDS)-0833, 2021).", "At Au the isomer shift comes out as +3.91 mm/s.", "By Löwdin's projections in the DFT code, Au's d orbitals hold 9.63 electrons, and dxy + dx²−y² − (dxz + dyz)/2 − dz² is 0.00, with z along the axis of Vzz. These counts move charge from anions to cations, so they compare only between sites with like neighbours, and to about 0.03 electron. A positive imbalance makes Vzz more positive, but uneven p orbitals, which aren't counted, often outweigh it.", "The isomer shift is against a source in Pt, from the density at the nucleus by a straight line that is fitted to the measured shifts of 12 sites. It misses those by nearly a fifth of their range, so the shift isn't given as a value."]}, "run_times": {"this_property": ["r²SCAN+rVV10 single point with electric field gradients (4 atoms, 10,976 k-points): 2.7 min on 4 vCPUs (Intel Xeon).", "r²SCAN+rVV10 single point with electric field gradients on a coarser k-mesh as a check (4 atoms, 4,000 k-points): 68 s on 4 vCPUs (Intel Xeon).", "r²SCAN+rVV10 single point (4 atoms, 2,560 k-points): 24 s on 4 vCPUs (AMD EPYC).", "Together these used 17 vCPU-minutes."]}}